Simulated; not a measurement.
{"formula": "Y3Cu4Ge4", "space_group": "Immm", "property": "dilute substitutional solute", "of": {"solute": "Zr"}, "method": {"name": "r²SCAN supercell, relaxed in a fixed cell and corrected for its strain", "program": "dft", "known_error": "In pure non-magnetic metals, plain r²SCAN missed 22 measured heats of solution by 0.13 eV on average and up to 0.5, 32 changes of volume by 0.6 Å³ and up to 3.8, with transition metals' the worst, and 18 bindings with a vacancy by 0.07 eV and up to 0.2, and all three heats at saturation were 0.3 to 0.7 eV too high; no compound was checked."}, "notes": ["One atom of Zr took the place of one of Y or Cu or Ge in a supercell of 55 atoms that repeats every 9.9 Å, and the atoms were relaxed in the fixed cell. Each of five unlike sites was calculated.", "An element's sites are numbered in the order in which the structure lists them."], "structure": {"cell": {"a": 4.184, "b": 6.628, "c": 13.88}, "sites": [["Y", "2a", 0, 0, 0], ["Y", "4j", 0.5, 0, 0.3693], ["Cu", "8l", 0, 0.3119, 0.3314], ["Ge", "4h", 0, 0.1907, 0.5], ["Ge", "4i", 0, 0, 0.2169]], "relaxed_in": "r²SCAN", "starting_structure": "a calculated one from the Materials Project"}, "values": {"replaces": "Y", "site": ["Y", "4j", 0.5, 0, 0.3693], "heat_of_solution_from_its_element_eV": -1.48, "chemical_potential_of_the_replaced_atom_for_that_heat_from_its_element_eV": -2.07, "heat_of_solution_at_saturation_eV": 0.09, "change_of_volume_Å3_per_solute_atom": -7.5}, "ground_state": {"method": "r²SCAN", "program": "dft", "energy_above_hull_meV_per_atom": 0, "magnetic_order": "none"}, "notes_on_the_results": {"notes": ["Its heat of solution on Y2 is −1.48 eV, counted from ω-Zr (space group P6/mmm, lower in r²SCAN than its usual form), so dissolving it gives off heat. That is for the growth of the host that favours the solute most, with a chemical potential, counted from the element at 0 K, of −2.07 eV for Y, in equilibrium with solid YCu₂Ge₂ from the Materials Project. The heat would be −1.40 eV on Y1, 0.67 eV on Cu, 3.06 eV on Ge2 and 3.82 eV on Ge1, in the growth that favours each. So those differences needn't be site preferences. The Zr prefers the site of Y2 to that of Cu by 2.13 eV where the host is grown poorest in Y, the site of Y2 to that of Cu by 2.15 eV where it is poorest in Cu, and the site of Y2 to that of Cu by 2.02 eV where it is poorest in Ge. At saturation the heat on Y2 is 0.09 eV, with chemical potentials, counted from the elements at 0 K, of −1.57 eV for Zr and −2.07 eV for Y, in equilibrium with solid YCu₂Ge₂ from the Materials Project and solid ZrCuGe from the Materials Project. The higher the heat at saturation, the less dissolves.", "With the Zr on Y2, relaxing moves the nearest atoms: 8 Ge by 0.02 Å inwards on average; 6 Cu by 0.06 Å inwards. The Zr stays on the site, and as nearest neighbours has 6 Cu at 2.93 to 3.01 Å and 8 Ge at 2.95 to 3.57 Å. By the cell's stress and the host's bulk modulus, each atom of Zr would shrink the crystal by 7.5 Å³, or 43% of a mean atom's volume. For the fixed cell's strain, 0.01 eV has been taken off its energy there. The Zr has next to no moment.", "On Y1 the Zr would change the volume by −7.4 Å³, and has 6 Ge at 2.86 to 2.95 Å and 8 Cu at 3.37 Å. On Cu it would change the volume by +16.3 Å³, and has 4 Ge at 2.62 to 2.68 Å, 3 Cu at 2.71 to 2.98 Å and 3 Y at 3.12 Å. On Ge1 it would change the volume by +10.1 Å³, ends 0.79 Å off the site, and has 4 Cu at 2.71 to 3.22 Å, 2 Y at 2.83 Å and 2 Ge at 3.07 to 3.12 Å.", "With the Zr on Ge2, a check fails. One Y lies 7.2 Å away, about as far as the supercell reaches, yet its bond to one Ge, which is 4.0 Å from the defect, goes from 3.52 to 3.87 Å. So the distortion may be that of the defect and its copies together, and a lone one's may differ. That bears only on a much dearer site's figure.", "No site between the atoms was calculated. Each cell was relaxed again after the Zr had been pushed 0.3 Å off its place, so that no symmetry could hold it. That lowered the cell's energy by 0.18 eV for the lone Zr on Ge2, and the results above are for that form. A lower form may still have been missed. Zero-point motion and the entropy of vibrations are left out."]}, "run_times": {"this_property": ["Choice of a supercell: 3 s on 16 vCPUs (AMD EPYC).", "r²SCAN single point, 15 runs: from 56 s (11 atoms, 720 k-points) to 5.1 min (55 atoms, 144 k-points) on 16 vCPUs (Intel Xeon), summing to 39 min.", "r²SCAN relaxation in a fixed cell, 16 runs (55 atoms, 18 k-points): from 17 s (4 steps) to 2.0 min (5 steps) on 16 vCPUs, summing to 19 min.", "Together these used 16 vCPU-hours.", "Its runs, timed or not, include those on the perfect crystal, but not any shared ones behind its elements' energies and its competing phases."]}}